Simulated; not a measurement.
{"formula": "BaSrY4O8", "space_group": "Pmc2_1", "property": "dielectric response", "method": {"name": "r²SCAN perturbation theory, at 0 K", "program": "dft", "known_error": "In our tests against measurements, in r²SCAN, electronic permittivities of main-group and closed-shell compounds were typically 4% too high (65 crystals), and static ones under 20 were 4% off (85, mostly measured at room temperature)."}, "notes": ["The indices and the reflectance, at normal incidence, hold well below the gap and above the vibrations, and the polarisability is by Clausius and Mossotti's relation. A single permittivity is a mean over directions, and the single index and the reflectance follow from the mean electronic permittivity. The principal indices are listed lowest first, and the birefringence is their spread.", "Tensors have x along a and y in the plane of a and b, and a Born tensor is that of the atom at its site's listed position, with a row for each direction of the field. An element's sites are numbered in the structure's order.", "The listed frequencies are harmonic, at Γ and transverse, with each degenerate set given once. Stability away from Γ wasn't calculated.", "The static permittivity is for a cell that keeps its shape, so it leaves out any part from a piezoelectric strain.", "The remaining notes are on the crystal's structure and ground state.", "The gap in r²SCAN is typically 20 to 30% too narrow, by our tests."], "structure": {"cell": {"a": 3.432, "b": 12.039, "c": 10.248}, "sites": [["Ba", "2a", 0, 0.1, 0], ["Sr", "2b", 0.5, 0.3987, 0.4934], ["Y", "2a", 0, 0.1428, 0.6709], ["Y", "2a", 0, 0.3628, 0.17], ["Y", "2b", 0.5, 0.1438, 0.3256], ["Y", "2b", 0.5, 0.3658, 0.8209], ["O", "2a", 0, 0.0337, 0.2654], ["O", "2a", 0, 0.2732, 0.3703], ["O", "2a", 0, 0.3304, 0.67], ["O", "2a", 0, 0.4233, 0.9573], ["O", "2b", 0.5, 0.0893, 0.5372], ["O", "2b", 0.5, 0.1793, 0.8165], ["O", "2b", 0.5, 0.2345, 0.129], ["O", "2b", 0.5, 0.4663, 0.2315]], "relaxed_in": "r²SCAN", "starting_structure": "a calculated one from the Materials Project"}, "values": {"static_permittivity": 18.9, "electronic_permittivity": 3.93, "ionic_permittivity": 15.0, "refractive_index": 1.98, "principal_refractive_indices": [1.964, 1.979, 2.002], "birefringence": 0.038, "reflectance_below_the_gap": 0.108, "electronic_polarisability_Å3_per_formula_unit": 25.0, "static_permittivity_tensor": [[18.4, 0, 0], [0, 17.5, 0], [0, 0, 20.8]], "electronic_permittivity_tensor": [[4.01, 0, 0], [0, 3.92, 0], [0, 0, 3.86]], "born_charges_e": [{"site": "Ba", "mean": 2.67, "tensor": [[2.55, 0, 0], [0, 2.57, 0.08], [0, 0.1, 2.87]]}, {"site": "Sr", "mean": 2.49, "tensor": [[2.38, 0, 0], [0, 2.47, 0.04], [0, 0.05, 2.62]]}, {"site": "Y1", "mean": 3.79, "tensor": [[3.98, 0, 0], [0, 3.85, 0.15], [0, 0.23, 3.55]]}, {"site": "Y2", "mean": 3.75, "tensor": [[4.14, 0, 0], [0, 3.65, -0.09], [0, -0.16, 3.46]]}, {"site": "Y3", "mean": 3.68, "tensor": [[4.04, 0, 0], [0, 3.44, -0.16], [0, -0.28, 3.57]]}, {"site": "Y4", "mean": 3.75, "tensor": [[3.85, 0, 0], [0, 4.05, 0.06], [0, 0.06, 3.36]]}, {"site": "O1", "mean": -2.52, "tensor": [[-2.47, 0, 0], [0, -2.87, -0.33], [0, -0.21, -2.21]]}, {"site": "O2", "mean": -2.46, "tensor": [[-2.59, 0, 0], [0, -2.45, 0.01], [0, -0.03, -2.32]]}, {"site": "O3", "mean": -2.47, "tensor": [[-2.59, 0, 0], [0, -2.47, -0.09], [0, 0.03, -2.34]]}, {"site": "O4", "mean": -2.49, "tensor": [[-2.58, 0, 0], [0, -2.04, -0.06], [0, -0.05, -2.84]]}, {"site": "O5", "mean": -2.57, "tensor": [[-2.7, 0, 0], [0, -2.09, -0.09], [0, -0.08, -2.91]]}, {"site": "O6", "mean": -2.56, "tensor": [[-2.74, 0, 0], [0, -2.47, 0], [0, 0.12, -2.46]]}, {"site": "O7", "mean": -2.53, "tensor": [[-2.68, 0, 0], [0, -2.54, -0.1], [0, -0.11, -2.37]]}, {"site": "O8", "mean": -2.55, "tensor": [[-2.58, 0, 0], [0, -3.09, -0.58], [0, -0.46, -1.97]]}], "infrared_active_frequencies_cm-1": [69, 72, 79, 81, 83, 91, 103, 106, 107, 113, 120, 124, 126, 136, 139, 143, 149, 157, 172, 187, 188, 190, 201, 208, 213, 216, 219, 227, 243, 247, 262, 268, 273, 279, 286, 290, 295, 296, 315, 322, 323, 324, 330, 339, 345, 361, 366, 370, 371, 382, 391, 401, 418, 418, 425, 427, 469, 475, 477, 485, 536, 547, 548, 563, 566, 602, 616], "permittivity_that_each_adds": [0.01, 1.21, 0.02, 0.12, 0.27, 0.07, 0.03, 0.07, 0.03, 0.02, 0.03, 0.26, 0.01, 0.08, 0.44, 0.36, 0.84, 0.56, 0.06, 0.01, 0.14, 0.03, 0.03, 0.01, 0.04, 0.0, 0.0, 0.0, 0.09, 0.24, 4.25, 0.0, 0.25, 0.08, 2.26, 1.99, 0.05, 0.02, 0.04, 0.09, 0.03, 0.05, 0.02, 0.01, 0.05, 0.01, 0.0, 0.04, 0.0, 0.14, 0.22, 0.01, 0.14, 0.08, 0.06, 0.0, 0.0, 0.0, 0.0, 0.0, 0.0, 0.0, 0.0, 0.0, 0.0, 0.0, 0.02], "other_optical_frequencies_cm-1": [61, 75, 86, 96, 113, 129, 269, 276, 299, 320, 327, 359, 371, 417], "highest_polar_longitudinal_frequency_cm-1": 632}, "ground_state": {"method": "r²SCAN", "program": "dft", "energy_above_hull_meV_per_atom": 4, "magnetic_order": "none"}, "notes_on_the_results": {"notes": ["Of the 15.0 that the ions add to the mean permittivity, 4.25 comes from the vibration at 262 cm⁻¹ (kinetic energy 81% O and 18% Y), 2.26 from that at 286 cm⁻¹ (63% O and 35% Y) and 1.99 from that at 290 cm⁻¹ (73% O and 26% Y). The lowest vibration that adds 0.1 or more is at 72 cm⁻¹ (47% Y and 37% O), and adds 1.21. The polar vibrations' mean frequency, weighted by what each adds and taken over inverse squares, is 161 cm⁻¹.", "The lowest optical vibration's kinetic energy is 56% Ba, 26% Y and 12% Sr, and the highest one's 94% O."]}, "run_times": {"this_property": ["r²SCAN DFPT Γ-point phonons, permittivity and Born charges with their ground state (28 atoms, 24 k-points, further k-points of its own for the field's response): 73 s on 16 vCPUs (AMD EPYC)."]}}